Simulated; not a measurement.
{"formula": "PtSc4Se2S", "space_group": "P2/m", "property": "plasma frequency and Fermi velocity", "method": {"name": "r²SCAN", "program": "The DFT code and BoltzTraP2 26.3.1", "known_error": "In our tests on 28 metals, its plasma frequencies missed the measured ones by 13% in the median and were mostly too high, most of all in the magnets Fe and FeSn, at 1.7 and 2.6 times the measured."}, "notes": ["BoltzTraP2 interpolated the bands from 2610 irreducible k-points. The sums over the Fermi surface are at 300 K, without spin–orbit coupling. The plasma frequency is Drude's, unscreened. All electrons are taken to have one mean free path λ, which isn't calculated. Correlations that make electrons heavier are left out."], "structure": {"cell": {"a": 6.697, "b": 3.768, "c": 6.711, "beta": 109.24}, "sites": [["Pt", "1a", 0, 0, 0], ["Sc", "2m", 0.233, 0, 0.7454], ["Sc", "2n", 0.2301, 0.5, 0.2392], ["Se", "1e", 0.5, 0.5, 0], ["Se", "1g", 0.5, 0, 0.5], ["S", "1f", 0, 0.5, 0.5]], "relaxed_in": "r²SCAN", "starting_structure": "a calculated one from the Alexandria database"}, "values": {"plasma_frequency_eV": 2.83, "rms_fermi_velocity_1e5_m_per_s": 3.32, "resistivity_times_mean_free_path_1e-16_ohm_m2": 21.8, "lowest_plasma_frequency_eV": 2.62, "highest_plasma_frequency_eV": 3.13, "resistivity_times_mean_free_path_along_best_axis_1e-16_ohm_m2": 18.1, "resistivity_times_mean_free_path_along_worst_axis_1e-16_ohm_m2": 25.2}, "ground_state": {"method": "r²SCAN", "program": "dft", "energy_above_hull_meV_per_atom": 74, "magnetic_order": "none"}, "notes_on_the_results": {"notes": ["The plasma frequency is 3.13 eV at 8° from [101], 2.71 along b and 2.62 at 7° from [10−1], with a root mean square of 2.83. On their own k-mesh, these sums have 0.56 states per eV and atom at the Fermi level.", "The resistivity times λ is 18.1 × 10⁻¹⁶ Ω m² at 4° from [101], 23.6 along b and 25.2 at 3° from [10−1], with a harmonic mean of 21.8."]}, "run_times": {"this_property": ["r²SCAN single point with band energies, 8 runs (8 atoms, 294 k-points): from 11 s to 32 s (both of those: bands at 320 k-points) on 16 vCPUs, summing to 2.4 min.", "BoltzTraP2, band interpolation and Boltzmann transport, 4 runs (8 atoms, 4 bands): from 4 s (125 irreducible k-points) to 34 s (2,610 irreducible k-points) on 4 vCPUs (Intel Xeon), summing to 47 s.", "Together these used 42 vCPU-minutes."]}}